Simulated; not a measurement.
{"formula": "PdSbF6", "space_group": "Fm-3m", "property": "magnetic ground state among collinear orders", "method": {"name": "r²SCAN", "program": "dft", "known_error": "On oxides and halides that come out as metals without a U in our tests, it told rightly whether a magnet has a net moment or is an antiferromagnet in 25 of 44, and gave moments to 32 of 38 that have no magnetic order. Its competing phases and elements may have used any of our builds. Put on one zero, their energies agreed within 0.13 meV per atom in nine of ten, but about one magnetic run in fifty ended in another state."}, "notes": ["The moments are spins alone, and a site's is that within a sphere whose radius is about 0.4 of its atom's shortest bond.", "The values with spin–orbit coupling rest on a further run, with no atom moved and the spins started along c. All the others leave it out.", "Without a U, r²SCAN can turn an insulating oxide or halide with moments into a metal.", "r²SCAN can give a metal moments that are too large, or that the real one lacks, and can choose the wrong order."], "caution": "Some of these results are doubtful; see the notes after them.", "structure": {"cell": {"a": 8.4}, "sites": [["Pd", "4a", 0, 0, 0], ["Sb", "4b", 0.5, 0.5, 0.5], ["F", "24e", 0.2678, 0, 0]], "relaxed_in": "r²SCAN", "starting_structure": "a calculated one from the Alexandria database"}, "values": {"magnetic_order": "ferromagnetic", "kind_of_order_is_decided_in_this_method": true, "net_moment_μB_per_formula_unit": 1.05, "magnetisation_T": 0.082, "site_moments_μB": {"Pd": 1.04, "Sb": -0.04}, "spin_polarisation_at_fermi_level_percent": -77, "with_spin_orbit": {"sizes_of_spin_moments_μB": {"Pd": 1.03}, "net_spin_moment_μB_per_formula_unit": 1.01}, "without_it_on_the_same_k_points": {"sizes_of_spin_moments_μB": {"Pd": 1.04}, "net_spin_moment_μB_per_formula_unit": 1.02}, "list_of_orders": [{"order": "parallel spins", "energy_meV_per_magnetic_atom": 0}, {"order": "spins opposed in 1/4 of the Pd–Pd pairs at 5.94 Å", "energy_meV_per_magnetic_atom": 49}, {"order": "spins opposed in half of the Pd–Pd pairs at 5.94 Å", "energy_meV_per_magnetic_atom": 71}, {"order": "spins opposed in 2/3 of the Pd–Pd pairs at 5.94 Å", "energy_meV_per_magnetic_atom": 128}]}, "ground_state": {"method": "r²SCAN", "program": "dft", "energy_above_hull_meV_per_atom": 96}, "notes_on_the_results": {"notes": ["By their coarse meshes of k-points, the list's energies can be several meV off.", "The polarisation is averaged over about 0.1 eV, and is negative since it favours the minority spin.", "This is the lowest state found from five collinear starts. The list's distances and energies, per Pd, are from rougher runs with fewer k-points, on the structure relaxed from parallel spins. With the two compared states relaxed and with the full k-points, the best other state of short period (spins opposed in half of the pairs at 5.94 Å) lies 57 meV per Pd higher. An order that turns over less often, as with two layers up and two down, or unevenly, as with one spin in four, lies closer to parallel spins, at +36 meV per Pd with the full k-points, but isn't counted as the best other state. The list leaves out the state without moments, which lies at +428.", "It isn't a half-metal: the majority spin has a gap of 1.34 eV, but the Fermi level lies 0.26 eV above it."]}}